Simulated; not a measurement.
{"formula": "BN", "crystal": "cubic BN", "space_group": "F-43m", "property": "how much a point defect lowers the lattice thermal conductivity", "of": {"defect": "Ta on B's site", "site": "4a (0, 0, 0)", "charge": 2, "unpaired_electrons": 0, "guest's_distance_from_that_site_in_r²SCAN_Å": 0.01, "masses_amu": {"Ta": 180.9, "B": 10.8}, "1e20_per_cm3_as_percent_of_the_atoms": 0.059}, "series": ["Defects on B's site in cubic BN, at a charge of +2, as scatterers of heat", "Ta on B's site in cubic BN, at each charge, as a scatterer of heat", "Ta on B's site in different crystals, at a charge of +2, as a scatterer of heat"], "method": {"programs": "VASP 6.6.1 for the forces, phono3py 4.13 for three-phonon scattering and the Boltzmann equation, FourPhonon 1.3 for four-phonon scattering, and our own scripts for the sum over the three lowest branches, isotope scattering (by Tamura's formula), relaxations, force constants and T-matrix", "steps": ["The defect's spin and starting structure were taken from a separate search of ours in VASP, among several structures. By that search's energies in r²SCAN, set against HSE06's band edges, this is its stable charge for Fermi levels from 0 to 2.68 eV above the valence-band top, in a gap of 5.79 eV.", "It was relaxed in r²SCAN in supercells of 64 and 216 sites, and from r²SCAN's structure in HSE06 and in PBEsol in 64, each at that method's own lattice constants, in a uniform background charge. Since one k-point can distort a defect in the small supercell, r²SCAN relaxed it there with 4 symmetric ones, and the force that one alone then leaves was taken out of the other two methods' relaxations. Its distances and stretching constants are given for the large supercell in r²SCAN, and for the small one in the other two.", "In each of those, force constants were calculated for the guest and its first neighbours, and for any far-moved or spin-bearing atoms and their neighbours, by moves of ±0.02 Å, with symmetry used for equivalent atoms. In r²SCAN's small supercell that was done for the nearest 17 atoms, out to about the second neighbours, and every method takes the outer ones' part from there. HSE06 and PBEsol take the change from the small supercell to the large one from r²SCAN. Further out, to about 7 Å, the change in the force constants comes from the defect's strain and the pure crystal's third-order constants.", "Each phonon's rate of scattering is the T-matrix's, which holds to all orders for one defect in an endless crystal (after Mingo and others, 2010). It's averaged over the defect's orientations, multiplied by the concentration, and added to the phonon's other rates. A rate that is given for a frequency is a weighted mean over the phonons within about 12% of it, each scaled to it as the fourth power (or within about 20% and as the square, for the pure crystal's). So near a sharp resonance it can be far from the rate at that very frequency. Mass and bonds interfere, so their separate parts don't add up to the whole. A resonance here is a frequency at which one scattering channel's phase shift rises through an odd multiple of π/2, where that channel scatters as strongly as it can. It may be sharp or very broad, and is counted only if the shift goes on by at least 0.1π before it falls back. The shifts are found with the crystal's spectrum smoothed over about 0.2% of its highest frequency, so a resonance that needs a sharper feature of that spectrum, such as a flat band's edge, isn't counted. In 200 tests on coarser grids of frequencies and wavevectors, 96% gave the same result within 3%. In the others the lowest resonance moved by up to 60%, or was found on only one grid.", "The pure crystal was relaxed in each method, at 0 K and with no thermal expansion. HSE06's was relaxed in r²SCAN with the hybrid's change in the forces and stress added, as found in a supercell of 64 atoms.", "Its harmonic force constants come from moving each atom by ±0.02 Å, in r²SCAN in a supercell of 216 atoms. HSE06's and PBEsol's are those, plus the method's own difference from r²SCAN in 64 atoms. Each supercell has one k-point, away from Γ, and a cutoff of 420 eV. The dipoles' long-range part has VASP's Born charges in PBEsol, and the electronic permittivity in r²SCAN from our DFT code. It's multiplied by 0.97 in HSE06 and 0.83 in PBEsol, as fitted to their distant force constants.", "Its third- and fourth-order constants were fitted to the forces in small, randomly shaken supercells, in r²SCAN and in PBEsol. HSE06 has no fit of its own. It takes r²SCAN's, with the third order multiplied by 1.06, the ratio of the two methods' cubic forces in one shaken supercell.", "The conductivity is the lattice's alone, with three-phonon, four-phonon and natural isotope scattering, and is a mean over directions unless one is named. Relaxation times were summed over a mesh of 29,791 wavevectors, except in the three lowest branches, which our own script summed over 6,000 distinct ones that crowd towards Γ. There the three- and four-phonon rates are interpolated, with the three-phonon ones near Γ calculated on meshes two and four times as fine. For longer waves than were calculated, both are taken to fall as the square of the frequency. What the full solution of the Boltzmann equation adds to the relaxation times' result was taken from a mesh of 9,261 wavevectors, and the tunnelling between branches was added."], "known_error": "This method missed our pass mark against measurements at 300 K. For 11 impurities that give few free carriers, r²SCAN's added thermal resistivity is typically off by a factor of 1.6, either way, where the mark was 1.5. The worst three are off by 2.5 to 3, and the conductivity itself typically by 22%. Of 21 pairs of their samples that differ clearly, 15 are in the right order. A twelfth impurity gave no result. It's much worse for dopants that give free carriers. For five in Si, 3C-SiC and GaN, the measured added resistivity is typically four times r²SCAN's, and can be far more, probably because the carriers' own scattering is left out. So these values aren't those of a crystal with that many free carriers. The change in the force constants is cut off beyond the nearest atoms, in every method alike. Against r²SCAN's own forces for a frozen sound wave, on ten dopants, that put the bonds' part of the scattering off by about 10% in the middle of the acoustic band, and by a typical factor of 1.5 (2.7 at worst) at the lowest frequencies tested, either way. Against published calculations of 12 defects, r²SCAN's added resistivity is within 40% for nine. For three shallow dopants it's about two to four times smaller than theirs, which we haven't explained."}, "results": {"r²SCAN": {"mean_conductivity_at_300_K_without_free_carriers_W_per_m_K": {"pure": 788, "1e17 per cm³": 779, "1e18 per cm³": 740, "1e19 per cm³": 581, "1e20 per cm³": 238, "1e21 per cm³": 51.0}, "defects_per_cm3_that_lower_it_by": {"a tenth": 2.1e+18, "half": 3.6e+19}, "with_1e20_defects_per_cm3": {"fall_at_300_K_percent": 70, "added_thermal_resistivity_at_300_K_m_K_per_kW": 2.9, "conductivity_at_300_K_with_part_of_the_scattering_W_per_m_K": {"the change of mass alone": 314, "the change of the bonds alone": 288}, "other_conductivities_W_per_m_K": {"at 200 K": {"pure": 1530, "with_defects": 250}, "at 400 K": {"pure": 588, "with_defects": 236}, "at 600 K": {"pure": 414, "with_defects": 216}, "with boundaries that limit free paths to 20 nm, at 300 K": {"pure": 67.5, "with_defects": 53.5}, "with boundaries that limit free paths to 100 nm, at 300 K": {"pure": 216, "with_defects": 122}, "with boundaries that limit free paths to 1000 nm, at 300 K": {"pure": 535, "with_defects": 187}}, "below_which_half_of_the_heat_is_carried_by_relaxation_times_at_300_K": {"frequency_THz": {"pure": 11}, "free_path_nm": {"pure": 270}}, "mean_scattering_rates_of_phonons_at_300_K_per_ns": {"3 THz": {"by_the_defects": 40, "by_their_mass_alone": 9.0, "by_their_bonds_alone": 1.1, "in_the_pure_crystal": 5.4}, "4 THz": {"by_the_defects": 1700, "by_their_mass_alone": 76, "by_their_bonds_alone": 4.0, "in_the_pure_crystal": 9.0}, "6 THz": {"by_the_defects": 72, "by_their_mass_alone": 590, "by_their_bonds_alone": 31, "in_the_pure_crystal": 19}, "8 THz": {"by_the_defects": 67, "by_their_mass_alone": 110, "by_their_bonds_alone": 200, "in_the_pure_crystal": 27}, "12 THz": {"by_the_defects": 120, "by_their_mass_alone": 55, "by_their_bonds_alone": 240, "in_the_pure_crystal": 39}, "16 THz": {"by_the_defects": 140, "by_their_mass_alone": 54, "by_their_bonds_alone": 150, "in_the_pure_crystal": 69}}}, "lowest_resonance": {"frequency_THz": 3.8}, "the_guest's_neighbours": [{"to": "4 N", "distance_Å": 1.86, "stretching_constant_eV_per_Å2": 34.3}], "B's_neighbours_in_the_pure_crystal": [{"to": "4 N", "distance_Å": 1.56, "stretching_constant_eV_per_Å2": 9.3}], "principal_stiffnesses_against_moving_that_atom_alone_eV_per_Å2": {"Ta": [53.1, 53.1, 53.1], "B in the pure crystal": [33.1, 33.1, 33.1]}}, "HSE06": {"mean_conductivity_at_300_K_without_free_carriers_W_per_m_K": {"pure": 879, "1e17 per cm³": 869, "1e18 per cm³": 825, "1e19 per cm³": 641, "1e20 per cm³": 257, "1e21 per cm³": 55.4}, "defects_per_cm3_that_lower_it_by": {"a tenth": 2.1e+18, "half": 3.4e+19}, "with_1e20_defects_per_cm3": {"fall_at_300_K_percent": 71, "added_thermal_resistivity_at_300_K_m_K_per_kW": 2.8, "conductivity_at_300_K_with_part_of_the_scattering_W_per_m_K": {"the change of mass alone": 331, "the change of the bonds alone": 307}, "other_conductivities_W_per_m_K": {"at 200 K": {"pure": 1720, "with_defects": 270}, "at 400 K": {"pure": 651, "with_defects": 256}, "at 600 K": {"pure": 460, "with_defects": 236}, "with boundaries that limit free paths to 20 nm, at 300 K": {"pure": 69.4, "with_defects": 55.2}, "with boundaries that limit free paths to 100 nm, at 300 K": {"pure": 226, "with_defects": 127}, "with boundaries that limit free paths to 1000 nm, at 300 K": {"pure": 579, "with_defects": 198}}, "below_which_half_of_the_heat_is_carried_by_relaxation_times_at_300_K": {"frequency_THz": {"pure": 11}, "free_path_nm": {"pure": 310}}, "mean_scattering_rates_of_phonons_at_300_K_per_ns": {"3 THz": {"by_the_defects": 48, "by_their_mass_alone": 8.3, "by_their_bonds_alone": 1.2, "in_the_pure_crystal": 4.7}, "4 THz": {"by_the_defects": 1400, "by_their_mass_alone": 66, "by_their_bonds_alone": 4.4, "in_the_pure_crystal": 8.4}, "6 THz": {"by_the_defects": 64, "by_their_mass_alone": 710, "by_their_bonds_alone": 37, "in_the_pure_crystal": 16}, "8 THz": {"by_the_defects": 64, "by_their_mass_alone": 120, "by_their_bonds_alone": 260, "in_the_pure_crystal": 23}, "12 THz": {"by_the_defects": 120, "by_their_mass_alone": 57, "by_their_bonds_alone": 230, "in_the_pure_crystal": 35}, "16 THz": {"by_the_defects": 140, "by_their_mass_alone": 55, "by_their_bonds_alone": 150, "in_the_pure_crystal": 65}}}, "lowest_resonance": {"frequency_THz": 3.8}, "the_guest's_neighbours": [{"to": "4 N", "distance_Å": 1.84, "stretching_constant_eV_per_Å2": 36.3}], "B's_neighbours_in_the_pure_crystal": [{"to": "4 N", "distance_Å": 1.56, "stretching_constant_eV_per_Å2": 10.5}], "principal_stiffnesses_against_moving_that_atom_alone_eV_per_Å2": {"Ta": [54.1, 54.1, 54.1], "B in the pure crystal": [34.8, 34.8, 34.8]}}, "PBEsol": {"mean_conductivity_at_300_K_without_free_carriers_W_per_m_K": {"pure": 844, "1e17 per cm³": 835, "1e18 per cm³": 794, "1e19 per cm³": 620, "1e20 per cm³": 251, "1e21 per cm³": 54.3}, "defects_per_cm3_that_lower_it_by": {"a tenth": 2.2e+18, "half": 3.5e+19}, "with_1e20_defects_per_cm3": {"fall_at_300_K_percent": 70, "added_thermal_resistivity_at_300_K_m_K_per_kW": 2.8, "conductivity_at_300_K_with_part_of_the_scattering_W_per_m_K": {"the change of mass alone": 324, "the change of the bonds alone": 298}, "other_conductivities_W_per_m_K": {"at 200 K": {"pure": 1640, "with_defects": 265}, "at 400 K": {"pure": 626, "with_defects": 248}, "at 600 K": {"pure": 436, "with_defects": 226}, "with boundaries that limit free paths to 20 nm, at 300 K": {"pure": 69.5, "with_defects": 55.2}, "with boundaries that limit free paths to 100 nm, at 300 K": {"pure": 225, "with_defects": 126}, "with boundaries that limit free paths to 1000 nm, at 300 K": {"pure": 566, "with_defects": 195}}, "below_which_half_of_the_heat_is_carried_by_relaxation_times_at_300_K": {"frequency_THz": {"pure": 11}, "free_path_nm": {"pure": 290}}, "mean_scattering_rates_of_phonons_at_300_K_per_ns": {"3 THz": {"by_the_defects": 66, "by_their_mass_alone": 9.6, "by_their_bonds_alone": 1.3, "in_the_pure_crystal": 5.2}, "4 THz": {"by_the_defects": 1100, "by_their_mass_alone": 85, "by_their_bonds_alone": 4.9, "in_the_pure_crystal": 9.2}, "6 THz": {"by_the_defects": 61, "by_their_mass_alone": 520, "by_their_bonds_alone": 43, "in_the_pure_crystal": 17}, "8 THz": {"by_the_defects": 65, "by_their_mass_alone": 110, "by_their_bonds_alone": 300, "in_the_pure_crystal": 23}, "12 THz": {"by_the_defects": 120, "by_their_mass_alone": 54, "by_their_bonds_alone": 210, "in_the_pure_crystal": 37}, "16 THz": {"by_the_defects": 140, "by_their_mass_alone": 58, "by_their_bonds_alone": 140, "in_the_pure_crystal": 69}}}, "lowest_resonance": {"frequency_THz": 3.7}, "the_guest's_neighbours": [{"to": "4 N", "distance_Å": 1.85, "stretching_constant_eV_per_Å2": 34.6}], "B's_neighbours_in_the_pure_crystal": [{"to": "4 N", "distance_Å": 1.56, "stretching_constant_eV_per_Å2": 10.0}], "principal_stiffnesses_against_moving_that_atom_alone_eV_per_Å2": {"Ta": [51.5, 51.5, 51.5], "B in the pure crystal": [33.0, 33.0, 33.0]}}}, "agreement": "At 300 K, 1e20 of these defects per cm³ lower the mean conductivity by 70% in r²SCAN, 71% in HSE06 and 70% in PBEsol. So the methods agree closely on the added resistivity, whose largest value is 1.06 times the smallest. Beside that of the B that it replaces, the guest's mean stiffness is 61% higher in r²SCAN, 55% higher in HSE06 and 56% higher in PBEsol. In every method the changes of mass and of the bonds scatter about equally. The lowest resonance is at 3.8 THz in r²SCAN, 3.8 THz in HSE06 and 3.7 THz in PBEsol.", "structure": {"host": {"cell_in_Å": {"r²SCAN": {"a": 3.613}, "HSE06": {"a": 3.597}, "PBEsol": {"a": 3.607}}, "sites_in_r²SCAN": [["B", "4a", 0.0, 0.0, 0.0], ["N", "4c", 0.25, 0.25, 0.25]], "starting_structure": "a measured one from the Crystallography Open Database"}, "the_guest's_place_in_r²SCAN_as_fractions_of_the_cell": [0.001, 0.001, 0.999], "nearby_atoms_in_r²SCAN_in_Å_from_the_guest_with_x_along_a_and_y_in_the_plane_of_a_and_b": [["Ta", 0.0, 0.0, 0.0], ["N", 1.07, 1.07, 1.08], ["N", -1.08, 1.07, -1.07], ["N", 1.07, -1.08, -1.07], ["N", -1.07, -1.07, 1.07], ["B", 1.88, 1.88, 0.0], ["B", 0.0, 1.88, -1.88], ["B", 1.88, 0.0, -1.88], ["B", -1.89, -1.89, 0.0], ["B", -1.89, 0.0, -1.88], ["B", 1.88, 0.0, 1.89], ["B", 0.0, -1.89, 1.89], ["B", 1.88, -1.89, 0.0], ["B", 0.0, -1.89, -1.88], ["B", -1.89, 1.88, 0.0], ["B", -1.89, 0.0, 1.89], ["B", 0.0, 1.88, 1.89]]}, "notes": {"on all the methods": ["These values are for this defect alone, spread at random, with no clusters or precipitates. The higher concentrations may be far more than the crystal can dissolve.", "A charged defect comes with free carriers or with other defects that balance its charge, and their own scattering is left out, as is any heat that carriers conduct. For a shallow dopant, the free carriers can scatter more than the dopant does.", "The charge's pull on the ions is included only within the supercell. In 16 tests in r²SCAN, carrying it on to 11 Å by Coulomb's law typically raised the added resistivity by about 10% (from −4 to +21%), so it's probably a little low here, unless other charges screen that pull. The rates at the lowest frequencies typically rose by half, and at most nearly threefold, while some others fell. In 56 more tests it moved the lowest resonance by over 10% in about a tenth, and at most by a factor of two.", "Spin–orbit coupling is left out.", "In r²SCAN, the added resistivity at 1e20 per cm³ changes by 1.6% without the finest mesh of wavevectors, by relaxation times, and by 3.9% if the second neighbours' own force constants come from the strain alone.", "In the small supercell, one k-point leaves a force of up to 0.34 eV/Å in r²SCAN on the structure that was relaxed with several. So the defect feels its periodic images strongly there, and the other methods' differences from r²SCAN are less sure.", "The pure crystal's own force constants and scattering rates were calculated once beforehand, in 86 core-hours, which the runs below leave out.", "VASP prints its BRMIX warning once in a charged cell's first, rough run, since that starts from neutral atoms' density. That one is harmless."]}, "run_times": ["r²SCAN relaxation in VASP (64 atoms): 236 s on 32 vCPUs (AMD EPYC).", "r²SCAN relaxation in VASP, 2 runs (64 to 216 atoms): 35 to 685 s each on 16 vCPUs (AMD EPYC).", "r²SCAN force constants in VASP, 2 runs (64 to 216 atoms): 374 to 5,734 s each on 16 vCPUs (AMD EPYC, Intel Xeon).", "the change in the force constants, and the supercell's stability, 4 runs: 1 to 2 s each on 4 vCPUs (AMD EPYC, Intel Xeon).", "the T-matrix, and the Boltzmann equation in phono3py, 3 runs: 275 to 359 s each on 16 vCPUs (Intel Xeon).", "the scattering's phase shifts, for any resonances, 3 runs: 78 to 86 s each on 16 vCPUs (Intel Xeon).", "HSE06 relaxation in VASP (64 atoms): 118 s on 16 vCPUs (AMD EPYC).", "HSE06 force constants in VASP (64 atoms): 881 s on 16 vCPUs (AMD EPYC).", "PBEsol relaxation in VASP (64 atoms): 38 s on 16 vCPUs (AMD EPYC).", "PBEsol force constants in VASP (64 atoms): 92 s on 16 vCPUs (AMD EPYC)."]}